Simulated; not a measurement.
{"film": "amorphous In–Ga–Zn oxide (In:Ga:Zn = 5:1:6)", "defect": "one H in an oxygen vacancy", "method": "Plane-wave PAW DFT in our DFT code, at the one k-point (¼, ¼, ¼) and at the film's own fixed lattice. r²SCAN found the structures, with the middle of a smooth cutoff at 330 eV in the searches and then at 540 eV. HSE06, DD-PBE0 and HISS are single points at those structures, at 510 eV. DD-PBE0 has 1/ε∞ = 0.256 of exact exchange, by the film's calculated ε∞, and HISS is a double range-separated hybrid. An even number of electrons was relaxed without spin, and then tested for a lower magnetic state in r²SCAN, but in the hybrids only at saddles with a narrow gap. \"HSE06, relaxed\" is no single point, but has each structure converged again in HSE06. At each charge DFT relaxed starting structures about the site, and for a full shell that stayed there a learned potential proposed more. The lowest form at the site was taken, which needn't be the lowest in the cell. Where hops were searched, it then settled, step by step, into any lower minimum that it reaches with its electrons kept, either over less than 0.2 eV or, if that minimum is no hop away, by a way no higher than its lowest hop. Values are for the settled form unless they say otherwise. Only forms with the H on metal were searched, and a hydroxyl beside trapped electrons may lie lower. Further electrons count as the defect's if a metal within 4.2 Å of the H has a good share of them, so their trap may be a new bond beside it. Some starts at −1 moved metals or an O by 1 to 3 Å to make room for one, and how fast such a form arises is unknown. The learned potential followed up only the first round of those starts, and only where that gave a new or lower form. A formation energy has the Fermi level at the conduction edge, counts O from ½O₂ and H from ½H₂ at rest, and has Kumagai and Oba's correction for a charge's images. A level (q/q′) is the Fermi level at which those charges tie. Levels are counted from the same method's conduction edge in the perfect cell, with its atoms at rest, so a negative one is in the gap and a positive one in the band. A hop moves an O or H by over 1.5 Å to another site, or changes what an H is bonded to. It keeps any trapped electrons at every minimum and saddle on its way, and in r²SCAN has a barrier back of at least 0.15 eV. Its barrier is r²SCAN's highest saddle over the start, with no zero-point energy or correction for images. Where it has several, those within 0.1 eV of that one were tested too, and some lower ones, as where its prefactor is large. Its rate adds the waiting time over any of them that lengthens the wait by a quarter or more in some method. An untested one may still be the slowest. A rate is along that one way, and counts no time in any minimum but the start. A hop's end may fall further. A single hop may be undone, so these aren't the activation energies of diffusion. Rates are from harmonic transition-state theory with quantum modes and no thermal expansion, times Skodje and Truhlar's tunnelling factor for a parabolic barrier. A prefactor is one saddle's rate divided by exp(−barrier/kT), so it includes the zero-point energy, which the barrier leaves out. Every method's rate has r²SCAN's prefactor, in which any other mode within 15 cm⁻¹ of zero counts as 15. A site that has no such form, as one that traps nothing, has no value. A hop is a site's lowest of its sort in r²SCAN, even where the defect would sooner ionise. A site has no value where none of that sort was converged, and may have none where its search suggests a lower one, so those that have one needn't be typical. Nor has it one in a method in which the hop is shallow, with a filled level at its start or a counted saddle over the conduction edge or within 0.3 eV of it. Two sites of a cell that give the same values, as where they lead to one form, count once. Each quantity is over the sites that have it in all the methods shown, and a method that lacks over a fifth of its sites isn't shown. Sites are grouped by the metals about the vacant site, the hydroxyl's O or the hydride, and for a level about the O that was taken out.", "film's_making": "The film is modelled by 7 cubic, periodic and stoichiometric cells of 162 atoms, with no surface and no hydrogen of their own. A learned potential cooled each from a melt, at 10 K/ps from 1,900 to 700 K, at no pressure. 1 more of this film's cells was dropped for beginning to crystallise. r²SCAN relaxed the cells to zero pressure, though a cube keeps a shear stress of about 1 GPa, and aged them: it put a vacancy (neutral, and +2) or a proton at each O, or a hydride beside each metal atom, relaxed, undid that and relaxed again, and kept any form that was over 0.04 eV lower with no O–O or metal–metal bond. A wider search can still find lower ones. A sputtered or ALD film isn't made so, and its structure may differ.", "known_errors": {"levels": "At 34 sites r²SCAN's search was repeated with twice the effort and another seed. Of their 60 forms, 49 kept their energy within 0.05 eV. Seven came out lower, by up to 0.4 eV (about 30% of r²SCAN's gap), and four higher, by up to 0.75. Forms in five compositions were relaxed again in cells eight times as large, in r²SCAN at the lower cutoff and with no new search. Some bare vacancies then gave their electrons to the band, and fell by 0.4 to 1.5 eV (30% of r²SCAN's gap or more), so the small cell can hold forms that a film wouldn't. They were all three neutral ones whose filled level lay within 0.3 eV of the conduction edge, three of 13 from there to 0.7, and seven of nine at +1 within 0.6, but none of 13 deeper forms. With electrons kept at the defect, 39 levels moved by 0.05 eV (root mean square; 4% of that gap), and 81 formation energies by 0.06, but 20 others, in which more than five atoms move over 0.5 Å, by 0.18 (15%). At the same structures, 16 r²SCAN levels differed in VASP by 0.04 eV, and 40 formation energies by 0.07 (root mean squares; 3 and 5% of the gap). From each method's conduction edge, 29 levels lay on average 0.57 eV higher in r²SCAN than in the RPA with G₀W₀'s edge, and 0.40 higher in HSE06 (19 and 14% of G₀W₀'s gap). DD-PBE0's and HISS's differed from the RPA's by 2 and 5% of it (root mean squares), though their gaps are 17% wider. Those tests were made before starts that rearrange the film were added at −1. With about twice the starts, that form's energy then stayed within 0.05 eV at 11 of 16 sites, fell at two, by up to 0.7 eV (about half of r²SCAN's gap), and rose at three, by up to 0.5. In cells eight times as large, 20 forms with two electrons trapped beside one H were relaxed again too. Five of the nine whose filled level lay over r²SCAN's conduction edge or within 0.3 eV of it gave them to the band, but none of 11 deeper ones. With their electrons kept, their levels moved by 0.05 eV (root mean square; 3% of r²SCAN's gap). ", "hops": "At 34 sites r²SCAN's search was repeated with twice the effort and another seed. Of their 50 lowest barriers, 37 stayed within 0.05 eV. The rest moved by a median of 24%, and three several-fold, mostly as the defect began in another form. At the full cutoff and with opposite finite differences, 12 hops' r²SCAN prefactors moved by 0.08 of a decade (root mean square; 20%), but the harmonic approximation itself wasn't tested. Converged again in cells eight times as large, in r²SCAN at the lower cutoff, 61 barriers moved by 0.10 eV (root mean square; 12% of their mean), and most where the defect rearranges the film widely. Nine more had saddles whose filled level lay over r²SCAN's conduction edge or within 0.3 eV of it, and at least four of those ionised. Even with their electrons kept at the defect, the nine fell by 25% on average (17% in HSE06 at those structures), and two by over 75%. At the same structures, 31 r²SCAN barriers differed in VASP by 0.05 eV (root mean square; 6%). Against the RPA at the same structures, 36 barriers of defects with H were on average 12% lower in r²SCAN, and 7 to 8% in HSE06 and DD-PBE0, while HISS's scattered by 12%. For 24 of bare vacancies, the root mean square difference was 5% in HSE06 and DD-PBE0, 10% in r²SCAN and 14% in HISS."}, "lab_check": {"levels": "We found no measured thermodynamic level or formation energy of this defect in an amorphous film, so those and their trends with composition are unchecked. In crystalline ZnO, r²SCAN makes H on an O site a shallow donor, as is observed. Five of hydrogen's harmonic wavenumbers in crystalline ZnO and In₂O₃ were 5.3% from measured ones in r²SCAN (root mean square, with the stretches' anharmonicity taken out), which just misses our bar of 5%. This defect's two were 8% low and 5% high. HSE06's gap of amorphous InGaZnO₄ is 21% under measured ones, and DD-PBE0's and HISS's are 8 to 9% over.", "hops": "We found no measured barrier or rate that is known to be this defect's, so these values are unchecked. Models of films' anneals and transistors' drift that were built on like calculations have missed their tests against measurements."}, "density_g/cm³": 6.14, "sites": "21 in 7 cells, each chosen at random, apart from its cell's others", "of_which_are_in_a_lower_form_of_their_cell,_to_which_the_defect_led,_and_needn't_be_typical": 3, "mean_gap_eV": {"r²SCAN": 1.06, "HSE06": 2.15, "DD-PBE0": 2.9, "HISS": 3.04, "HSE06, relaxed": 2.21}, "sites_that_trap_no_further_electrons_in_r²SCAN,_which_alone_searched_them": 0, "other_sites_by_their_stable_charge_at_the_conduction_edge,_before_any_hop": {"r²SCAN": {"+1": 21}, "HSE06": {"+1": 21}, "DD-PBE0": {"+1": 20, "−1": 1}, "HISS": {"+1": 20, "−1": 1}, "HSE06, relaxed": {"+1": 18}}, "sites_whose_lowest_way_out_found_in_r²SCAN_is_to_ionise,_by_charge": {"+1": 2}, "the level (+1/−1) from the conduction edge, in eV": {"sites": 18, "mean": {"r²SCAN": 1.05, "HSE06": 0.88, "DD-PBE0": 0.56, "HISS": 0.61, "HSE06, relaxed": 0.84}, "standard_deviation": {"r²SCAN": 0.24, "HSE06": 0.26, "DD-PBE0": 0.26, "HISS": 0.29, "HSE06, relaxed": 0.26}, "least": {"r²SCAN": 0.43, "HSE06": 0.26, "DD-PBE0": -0.06, "HISS": -0.05, "HSE06, relaxed": 0.23}, "most": {"r²SCAN": 1.48, "HSE06": 1.35, "DD-PBE0": 1.04, "HISS": 1.11, "HSE06, relaxed": 1.3}, "HSE06's_mean_by_the_metals": {"In2Zn2": "0.83 at 6 sites", "InGaZn": "0.99 at 3 sites"}, "note": "At 3 of the film's sites the form at charge −1 lies over 1 eV above another trap that its search found, and such sites raise the mean. At 15 of those 18 sites it rests on a form that is shallow in r²SCAN, with a filled level over the conduction edge or within 0.3 eV of it, and half or more of such forms ionised in a larger cell."}, "the level (+1/−1) from the conduction edge once each charge has made the most downhill of its lowest few hops, if any, in eV": {"sites": 17, "mean": {"r²SCAN": 1.18, "HSE06": 1.02, "DD-PBE0": 0.7, "HISS": 0.71, "HSE06, relaxed": 0.98}, "standard_deviation": {"r²SCAN": 0.27, "HSE06": 0.3, "DD-PBE0": 0.3, "HISS": 0.31, "HSE06, relaxed": 0.29}, "least": {"r²SCAN": 0.71, "HSE06": 0.55, "DD-PBE0": 0.23, "HISS": 0.17, "HSE06, relaxed": 0.52}, "most": {"r²SCAN": 1.57, "HSE06": 1.46, "DD-PBE0": 1.14, "HISS": 1.18, "HSE06, relaxed": 1.41}, "HSE06's_mean_by_the_metals": {"In2Zn2": "1.00 at 6 sites", "InGaZn": "1.24 at 3 sites"}, "note": "At 3 of the film's sites the form at charge −1 lies over 1 eV above another trap that its search found, and such sites raise the mean. At 15 of those 17 sites it rests on a form that is shallow in r²SCAN, with a filled level over the conduction edge or within 0.3 eV of it, and half or more of such forms ionised in a larger cell."}, "the formation energy at charge +1, in eV": {"sites": 21, "mean": {"r²SCAN": 2.6, "HSE06": 2.6, "DD-PBE0": 2.94, "HISS": 3.19, "HSE06, relaxed": 2.64}, "standard_deviation": {"r²SCAN": 0.29, "HSE06": 0.31, "DD-PBE0": 0.31, "HISS": 0.37, "HSE06, relaxed": 0.31}, "least": {"r²SCAN": 2.07, "HSE06": 2.03, "DD-PBE0": 2.36, "HISS": 2.4, "HSE06, relaxed": 2.09}, "most": {"r²SCAN": 3.39, "HSE06": 3.42, "DD-PBE0": 3.76, "HISS": 4.08, "HSE06, relaxed": 3.46}, "HSE06's_mean_by_the_metals": {"In2Zn2": "2.67 at 7 sites", "InGaZn": "2.38 at 3 sites"}}, "the formation energy at charge −1, in eV": {"sites": 18, "mean": {"r²SCAN": 4.67, "HSE06": 4.32, "DD-PBE0": 4.02, "HISS": 4.36, "HSE06, relaxed": 4.27}, "standard_deviation": {"r²SCAN": 0.48, "HSE06": 0.52, "DD-PBE0": 0.52, "HISS": 0.61, "HSE06, relaxed": 0.51}, "least": {"r²SCAN": 3.75, "HSE06": 3.39, "DD-PBE0": 3.08, "HISS": 3.32, "HSE06, relaxed": 3.37}, "most": {"r²SCAN": 5.48, "HSE06": 5.28, "DD-PBE0": 4.97, "HISS": 5.46, "HSE06, relaxed": 5.17}, "HSE06's_mean_by_the_metals": {"In2Zn2": "4.20 at 6 sites", "InGaZn": "4.37 at 3 sites"}, "note": "At 3 of the film's sites the form at charge −1 lies over 1 eV above another trap that its search found, and such sites raise the mean. At 15 of those 18 sites it rests on a form that is shallow in r²SCAN, with a filled level over the conduction edge or within 0.3 eV of it, and half or more of such forms ionised in a larger cell."}, "the trapped electrons' Kohn–Sham level, where it's the highest filled one, at charge −1, from the conduction edge, in eV": {"sites": 17, "mean": {"r²SCAN": -0.05, "HSE06": -0.61, "DD-PBE0": -1.3, "HISS": -1.11, "HSE06, relaxed": -0.7}, "standard_deviation": {"r²SCAN": 0.25, "HSE06": 0.33, "DD-PBE0": 0.35, "HISS": 0.41, "HSE06, relaxed": 0.28}, "least": {"r²SCAN": -0.74, "HSE06": -1.5, "DD-PBE0": -2.21, "HISS": -2.16, "HSE06, relaxed": -1.51}, "most": {"r²SCAN": 0.34, "HSE06": -0.12, "DD-PBE0": -0.79, "HISS": -0.5, "HSE06, relaxed": -0.35}, "HSE06's_mean_by_the_metals": {"In2Zn2": "-0.61 at 5 sites", "InGaZn": "-0.59 at 3 sites"}, "note": "It leaves out any site whose level is buried in the valence band in one of these methods, and so may be too shallow. At 15 of those 17 sites it rests on a form that is shallow in r²SCAN, with a filled level over the conduction edge or within 0.3 eV of it, and half or more of such forms ionised in a larger cell."}, "the energy of filling the same site's vacancy from H₂, from charge 0 to +1, for each H and with electrons at the conduction edge, in eV": {"sites": 19, "mean": {"r²SCAN": -0.7, "HSE06": -0.49, "DD-PBE0": -0.18, "HISS": -0.34, "HSE06, relaxed": -0.44}, "standard_deviation": {"r²SCAN": 0.29, "HSE06": 0.3, "DD-PBE0": 0.31, "HISS": 0.33, "HSE06, relaxed": 0.29}, "least": {"r²SCAN": -1.23, "HSE06": -1.04, "DD-PBE0": -0.73, "HISS": -0.86, "HSE06, relaxed": -0.98}, "most": {"r²SCAN": -0.04, "HSE06": 0.21, "DD-PBE0": 0.52, "HISS": 0.4, "HSE06, relaxed": 0.24}}, "the energy of filling the same site's vacancy from H₂, from charge +2 to +1, for each H and with electrons at the conduction edge, in eV": {"sites": 19, "mean": {"r²SCAN": -0.03, "HSE06": -0.22, "DD-PBE0": -0.56, "HISS": -0.7, "HSE06, relaxed": -0.25}, "standard_deviation": {"r²SCAN": 0.44, "HSE06": 0.46, "DD-PBE0": 0.46, "HISS": 0.52, "HSE06, relaxed": 0.46}, "least": {"r²SCAN": -1.04, "HSE06": -1.22, "DD-PBE0": -1.56, "HISS": -1.67, "HSE06, relaxed": -1.24}, "most": {"r²SCAN": 0.6, "HSE06": 0.44, "DD-PBE0": 0.11, "HISS": 0.11, "HSE06, relaxed": 0.42}}, "the barrier of the lowest hop found at charge +1 (from H on metal to a hydroxyl), in eV": {"sites": 19, "mean": {"r²SCAN": 1.03, "HSE06": 1.1, "DD-PBE0": 1.12, "HISS": 1.34, "HSE06, relaxed": 1.1}, "standard_deviation": {"r²SCAN": 0.28, "HSE06": 0.3, "DD-PBE0": 0.31, "HISS": 0.36, "HSE06, relaxed": 0.3}, "least": {"r²SCAN": 0.55, "HSE06": 0.59, "DD-PBE0": 0.61, "HISS": 0.75, "HSE06, relaxed": 0.6}, "most": {"r²SCAN": 1.53, "HSE06": 1.62, "DD-PBE0": 1.64, "HISS": 1.91, "HSE06, relaxed": 1.61}, "HSE06's_mean_by_the_metals": {"In2Zn2": "0.87 at 6 sites", "InGaZn": "1.06 at 3 sites"}, "note": "In r²SCAN the defect would probably ionise first at 1 of them."}, "log10 of the rate per second of the lowest hop found at charge +1 (from H on metal to a hydroxyl), at 100 °C": {"sites": 19, "mean": {"r²SCAN": 0.4, "HSE06": -0.5, "DD-PBE0": -0.8, "HISS": -3.7, "HSE06, relaxed": -0.5}, "standard_deviation": {"r²SCAN": 3.7, "HSE06": 4.0, "DD-PBE0": 4.0, "HISS": 4.6, "HSE06, relaxed": 3.9}}, "log10 of the rate per second of the lowest hop found at charge +1 (from H on metal to a hydroxyl), at 250 °C": {"sites": 19, "mean": {"r²SCAN": 4.0, "HSE06": 3.3, "DD-PBE0": 3.1, "HISS": 1.0, "HSE06, relaxed": 3.3}, "standard_deviation": {"r²SCAN": 2.6, "HSE06": 2.8, "DD-PBE0": 2.8, "HISS": 3.3, "HSE06, relaxed": 2.8}}, "log10 of the rate per second of the lowest hop found at charge +1 (from H on metal to a hydroxyl), at 400 °C": {"sites": 19, "mean": {"r²SCAN": 6.0, "HSE06": 5.5, "DD-PBE0": 5.4, "HISS": 3.7, "HSE06, relaxed": 5.5}, "standard_deviation": {"r²SCAN": 2.0, "HSE06": 2.2, "DD-PBE0": 2.2, "HISS": 2.5, "HSE06, relaxed": 2.2}}, "the barrier of the lowest hop found at charge +1 (H moves among the metals), in eV": {"sites": 14, "mean": {"r²SCAN": 1.35, "HSE06": 1.37, "DD-PBE0": 1.37, "HISS": 1.42, "HSE06, relaxed": 1.37}, "standard_deviation": {"r²SCAN": 0.43, "HSE06": 0.44, "DD-PBE0": 0.44, "HISS": 0.45, "HSE06, relaxed": 0.45}, "least": {"r²SCAN": 0.59, "HSE06": 0.47, "DD-PBE0": 0.47, "HISS": 0.34, "HSE06, relaxed": 0.45}, "most": {"r²SCAN": 1.88, "HSE06": 1.92, "DD-PBE0": 1.92, "HISS": 1.91, "HSE06, relaxed": 1.92}, "HSE06's_mean_by_the_metals": {"In2Zn2": "1.61 at 5 sites", "InGaZn": "1.28 at 3 sites"}, "note": "In r²SCAN the defect would probably ionise first at 1 of them."}, "log10 of the rate per second of the lowest hop found at charge +1 (H moves among the metals), at 100 °C": {"sites": 14, "mean": {"r²SCAN": -5.4, "HSE06": -5.6, "DD-PBE0": -5.7, "HISS": -6.3, "HSE06, relaxed": -5.6}, "standard_deviation": {"r²SCAN": 6.2, "HSE06": 6.3, "DD-PBE0": 6.3, "HISS": 6.4, "HSE06, relaxed": 6.4}}, "log10 of the rate per second of the lowest hop found at charge +1 (H moves among the metals), at 250 °C": {"sites": 14, "mean": {"r²SCAN": -0.2, "HSE06": -0.3, "DD-PBE0": -0.4, "HISS": -0.8, "HSE06, relaxed": -0.3}, "standard_deviation": {"r²SCAN": 4.5, "HSE06": 4.6, "DD-PBE0": 4.6, "HISS": 4.6, "HSE06, relaxed": 4.6}}, "log10 of the rate per second of the lowest hop found at charge +1 (H moves among the metals), at 400 °C": {"sites": 14, "mean": {"r²SCAN": 2.7, "HSE06": 2.6, "DD-PBE0": 2.6, "HISS": 2.3, "HSE06, relaxed": 2.6}, "standard_deviation": {"r²SCAN": 3.5, "HSE06": 3.6, "DD-PBE0": 3.6, "HISS": 3.6, "HSE06, relaxed": 3.6}}}